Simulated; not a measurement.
{"formula": "Ba4Pd", "space_group": "P2/m", "property": "magnetic moments under pressure", "method": {"name": "r²SCAN+rVV10, from cells of slightly less and more volume with the shape and atoms relaxed, at 0 K", "program": "dft", "known_error": "In our tests of r²SCAN on three strongly magnetic metals, the net moment's fall with pressure was within 12% of the measured one in two of them, but three times too small in YFe₂, and in 29 crystals whose d ln m/d ln V was 1 or more, another meta-GGA found no magnetic order in half, and typically differed by a factor of two in the rest."}, "notes": ["Its molecules, chains or layers are only weakly bound to one another, so the modulus, and any slope per GPa, is rough.", "The remaining notes are on the crystal's structure and ground state.", "r²SCAN+rVV10 can give a metal moments that are too large, or that the real one lacks, and can choose the wrong order."], "structure": {"cell": {"a": 7.475, "b": 4.728, "c": 7.491, "beta": 97.2}, "sites": [["Ba", "2m", 0.266, 0, 0.7125], ["Ba", "2n", 0.224, 0.5, 0.1991], ["Pd", "1a", 0, 0, 0]], "relaxed_in": "r²SCAN+rVV10", "starting_structure": "a calculated one from the Open Quantum Materials Database"}, "values": {"log_moment_slope_with_log_volume": -0.52, "hydrostatic_bulk_modulus_GPa": 10.2}, "ground_state": {"method": "r²SCAN+rVV10", "program": "dft", "energy_above_hull_meV_per_atom": 0, "magnetic_order": "ferromagnetic", "kind_of_order_is_decided_in_this_method": false}, "notes_on_the_results": {"notes": ["With 2% less and more volume (steps of 0.02 in ln V), and the shape and atoms relaxed, in the same magnetic order, the pressure changes by +0.22 and −0.19 GPa, which is a bulk modulus of 10.2 GPa. Each 1% of volume changes a by 0.35%, b by 0.13% and c by 0.43%, and the angles too.", "The integral of the spin density's size, which is 0.34 μB per atom, changes by +0.96% when squeezed and by −1.14% when stretched, so d ln m/d ln V is −0.52. The net moment changes by +0.002 and +0.018 μB per formula unit."]}, "run_times": {"this_property": ["r²SCAN+rVV10 relaxation in a fixed cell, 9 runs (5 atoms, 336 k-points, spin-polarised): from 37 s (2 steps) to 84 s (3 steps) on 16 vCPUs, summing to 8.6 min."]}}